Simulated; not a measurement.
{"formula": "C7H14O2Cl2", "space_group": "P1", "property": "effective masses", "method": {"name": "r²SCAN+rVV10 without spin–orbit coupling or phonons, as the bare bands' conductivity masses, averaged over each edge's carriers at 300 K", "program": "The DFT code and BoltzTraP2 26.3.1"}, "notes": ["A carrier's mass is the harmonic mean over directions.", "The distance to the next band is the least at one k-point, among the states within 0.1 eV of the edge.", "Coordinates of k are in the reciprocal axes of the conventional cell.", "The remaining notes are on the crystal's structure and ground state.", "In a crystal of molecules, the gap in r²SCAN+rVV10 was typically 35 to 45% narrower than by G₀W₀ in our tests."], "caution": "Some of these results are doubtful; see the notes after them.", "values": {"electron_mass_mₑ": 1.1, "electron_masses_by_direction_mₑ": {"at 8° from a": 0.49, "at 14° from the normal to the ac plane": 2.6, "at 8° from the normal to the ab plane": 4.1}, "electron_density_of_states_mass_mₑ": 1.6, "effective_density_of_conduction_states_at_300_K_per_cm3": 5.2e+19, "conduction_bottom_at": "zone-boundary point k = (0.5, 0.5, 0)", "distance_to_the_next_conduction_band_eV": 0.1, "hole_mass_mₑ": 6.7, "hole_masses_by_direction_mₑ": {"at 13° from [10−1]": 2.8, "at 14° from a": 21, "at 12° from the normal to the ac plane": 22}, "hole_density_of_states_mass_mₑ": 15, "effective_density_of_valence_states_at_300_K_per_cm3": 1.5e+21, "valence_top_at": "zone-boundary point k = (0, 0.5, 0)", "distance_to_the_next_valence_band_eV": 0.09}, "structure": {"cell": {"a": 4.953, "b": 5.116, "c": 9.353, "alpha": 84.75, "beta": 81.39, "gamma": 84.91}, "sites": [["C", "1a", 0, 0, 0], ["C", "1a", -0.004, 0.752, 0.9241], ["C", "1a", 0.0878, 0.7878, 0.7621], ["C", "1a", 0.1437, 0.5294, 0.6904], ["C", "1a", 0.2196, 0.5711, 0.5265], ["C", "1a", 0.3085, 0.3187, 0.454], ["C", "1a", 0.342, 0.3577, 0.2903], ["H", "1a", 0.0409, 0.662, 0.4788], ["H", "1a", 0.1164, 0.5907, 0.9754], ["H", "1a", 0.1701, 0.1652, 0.4932], ["H", "1a", 0.1476, 0.4491, 0.2597], ["H", "1a", 0.2056, 0.0693, 0.9702], ["H", "1a", 0.2761, 0.8911, 0.7451], ["H", "1a", 0.2469, 0.0423, 0.2108], ["H", "1a", 0.3109, 0.4132, 0.7367], ["H", "1a", 0.3823, 0.7063, 0.4981], ["H", "1a", 0.5003, 0.4937, 0.2515], ["H", "1a", 0.758, 0.0028, 0.1871], ["H", "1a", 0.8515, 0.1516, 0.9621], ["H", "1a", 0.9326, 0.9163, 0.7125], ["H", "1a", 0.9628, 0.4159, 0.7148], ["O", "1a", 0.4159, 0.1198, 0.2228], ["O", "1a", 0.9524, 0.9555, 0.1534], ["Cl", "1a", 0.636, 0.1802, 0.5067], ["Cl", "1a", 0.6484, 0.6466, 0.9581]], "relaxed_in": "r²SCAN+rVV10", "starting_structure": "a measured one from the Crystallography Open Database"}, "ground_state": {"method": "r²SCAN+rVV10", "program": "dft", "energy_above_hull_meV_per_atom": 132, "magnetic_order": "none"}, "notes_on_the_results": {"notes": ["HSE06 puts the valence top at zone-boundary point k = (0.5, 0.5, 0.5), so the holes' masses may differ from these.", "The remaining notes are on the crystal's structure and ground state.", "Its volume ends 5% smaller than in the measured structure from which it began. The calculation leaves out thermal and zero-point expansion."], "on_the_method": {"known_error": "We have no test on crystals of molecules or on bands as narrow as its holes', whose masses depend strongly on the functional, and whose real carriers often hop as small polarons."}}, "run_times": {"this_property": ["r²SCAN+rVV10 single point with band energies, 6 runs (25 atoms, 40 k-points): from 5 s (bands at 1 k-point) to 17 s (bands at 298 k-points) on 16 vCPUs (AMD EPYC), summing to 71 s.", "BoltzTraP2, band interpolation and Boltzmann transport (25 atoms, 4 bands, 655 irreducible k-points): 11 s on 4 vCPUs (AMD EPYC).", "Together these used 20 vCPU-minutes."]}}